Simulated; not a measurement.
{"formula": "AgAl3As2Se2", "space_group": "P-4m2", "property": "point defect", "of": {"defect": "Al vacancy", "site": ["Al", "2f", 0.5, 0.5, 0.2622]}, "method": {"name": "r²SCAN supercell at one k-point, searched from several starting structures in PBEsol, corrected for its size, and set against HSE06's band edges", "program": "VASP 6.6.1, with our DFT code for the band edges and the permittivity, and pydefect 0.10.1 for the correction", "known_error": "This sort of defect wasn't checked systematically, but donors' levels deeper than 0.1 eV were 0.4 eV from measured ones on average, and anion vacancies' 0.6 eV; formation energies were 0.5 eV off for Schottky and Frenkel pairs, nearly all in halides, and a like calculation of neutral oxygen vacancies was 0.8 eV off."}, "notes": ["The remaining notes are on the crystal's structure and ground state.", "r²SCAN puts Cu's and Ag's filled d levels too high, so such a compound's gap is typically 0.6 to 1.1 eV too narrow, and can close."], "caution": "Some of these results are doubtful; see the notes after them.", "structure": {"cell": {"a": 3.989, "c": 11.963}, "sites": [["Ag", "1a", 0, 0, 0], ["Al", "1d", 0, 0, 0.5], ["Al", "2f", 0.5, 0.5, 0.2622], ["As", "2g", 0, 0.5, 0.3806], ["Se", "2g", 0, 0.5, 0.8536]], "relaxed_in": "r²SCAN", "starting_structure": "a calculated one, made by putting other elements into a structure from the Materials Project or the Crystallography Open Database and relaxing it with the learned potential PET-OMat"}, "values": {"host_band_gap_eV": 2.06, "stable_charges": [2, 1, -1, -2, -3], "transition_levels": [{"charges": "+2/+1", "above_valence_band_eV": 0.03, "below_conduction_band_eV": 2.04}, {"charges": "+1/-1", "above_valence_band_eV": 0.52, "below_conduction_band_eV": 1.54}, {"charges": "-1/-2", "above_valence_band_eV": 0.88, "below_conduction_band_eV": 1.18}, {"charges": "-2/-3", "above_valence_band_eV": 1.4, "below_conduction_band_eV": 0.66}], "formation_energy_with_fermi_level_at_valence_band_top_eV": {"+2": 2.61, "+1": 2.63, "0": 3.4, "-1": 3.67, "-2": 4.56, "-3": 5.96}, "formation_energy_with_fermi_level_in_mid_gap_eV": 2.49, "growth_for_these_energies": {"favours_the_defect": "most", "chemical_potentials_from_elements_at_0_K_eV": {"Al": -1.25}, "in_equilibrium_with": ["the phases into which the crystal would decompose, in its place", "elemental As", "solid AlAs from the Materials Project"]}, "opposite_growth": {"chemical_potentials_from_elements_at_0_K_eV": {"Al": -1.17}, "in_equilibrium_with": ["the phases into which the crystal would decompose, in its place", "elemental Ag", "solid AgAlSe₂ from the Materials Project", "solid Al₂Se₃ from the Materials Project"], "adds_to_formation_energy_eV": 0.08}, "unpaired_electrons": {"+2": 1, "+1": 0, "-1": 0, "-2": 1, "-3": 0}, "capture_of_a_carrier": {"charge_before": -1, "captures": "electron", "zero_phonon_line_eV": 1.18, "relaxation_energy_eV": 0.12, "mean_phonon_energy_meV": 27, "huang_rhys_factor": 4.3, "classical_barrier_to_nonradiative_capture_eV": 2.44, "emission_peak_if_radiative_eV": 1.06, "emission_width_at_300_K_eV": 0.19}}, "ground_state": {"method": "r²SCAN", "program": "our DFT code", "energy_above_hull_meV_per_atom": 18, "magnetic_order": "none"}, "notes_on_the_results": {"notes": ["Charges from +3 to −3 were calculated, in a supercell of 64 atoms whose images lie 11.3 Å apart. There, at one mean-value k-point, away from Γ, VASP relaxed 34 defect structures with PBEsol, and then, with r²SCAN, the best at each charge that the defect held. A relaxation stops, often at its first step in the second functional, once it is predicted to gain under 4 meV more in the first or 8 meV in the second, and that gain is counted. One that runs out of steps may have up to 50 meV left. The size correction (after Kumagai and Oba) uses a static permittivity of 8.9 to 9.4 by axis. Of two sites it is on the one that is lowest at a charge of −3, by 0.04 eV in PBEsol. Its other charges were started only there, and on another site its levels may differ.", "Aligned by the mean electrostatic potential, HSE06's valence-band top lies 0.34 eV below r²SCAN's, and its conduction-band bottom 0.08 eV above r²SCAN's, whose gap is 1.64 eV with the supercell's settings. Unless it is said below, a deep level stays put while those edges move, so its depth changes by that edge's shift.", "The level (+1/−1) takes more than one electron at once (negative U), and there the charge 0 lies 0.25 eV higher.", "At a charge of −3, its 2 nearest Se (at first 2.43 Å away) move by under 0.05 Å on average, and its 2 nearest As (at first 2.45 Å away) move about 0.25 Å inwards. At a charge of −2, with one unpaired electron and 30% of the atoms' spin on one As, its 2 nearest Se (at first 2.43 Å away) move about 0.2 Å inwards, and its 2 nearest As (at first 2.45 Å away) move about 0.2 Å inwards. At a charge of −1, its 2 nearest Se (at first 2.43 Å away) move about 0.25 Å inwards, and its 2 nearest As (at first 2.45 Å away) move about 0.2 Å inwards. At a charge of +1, one Se atom nearby moves 1.9 Å towards the site, and then has 2 As at 2.48 Å and 1 Al at 2.98 Å. At a charge of +2, with one unpaired electron and 70% of the atoms' spin on two Se, one Se atom nearby moves 2.3 Å, into the empty site, and then has 2 As at 2.44 Å.", "These energies put the crystal 18 meV per atom above its competing phases of other formulas, which is within the functional's error, so it is taken as level with them, which narrows the chemical potentials' range or fixes them.", "At a charge of −1 the defect can capture an electron from the conduction-band bottom, which frees 1.18 eV. The atoms then move, by 2.2 amu^½ Å in mass-weighted distance, and give 0.12 eV to phonons, so the emission peaks at 1.06 eV. Of that relaxation, 0.03 eV is the correction for the cell's size, mostly for the ions' polarisation beyond it. The motion and its forces are only those within the cell. By the forces that set off that motion, the phonons' mean energy is 27 meV, and so the Huang–Rhys factor is 4.3. That makes the band 0.13 eV wide at half its height in the cold, and 0.19 eV at 300 K. The two states' parabolas cross 2.4 eV up, which is the classical barrier to capture without light. Any error in HSE06's gap passes into these energies. Stiff modes rule the phonons' mean energy, so the Huang–Rhys factor is a lower bound. In our tests in GaN, this method's emission peaks were 0.15 to 0.9 eV too low.", "At a charge of −1 or above, the vacancy's holes can bond the anions around it in many ways. So further starting structures brought those anions together, or moved one towards the empty site. The most promising new structures, if any, were also relaxed in r²SCAN, and count where it finds them clearly lower. A still lower one isn't ruled out. That near the valence-band top, and at so high a charge, (+2/+1) may not lie in the gap at all, given the error of the correction for the cell's size.", "These numbers aren't settled, and are only for information. With the Fermi level at the valence-band top, the formation energy came out at 2.88 eV at a charge of +3.", "With the Fermi level less than 0.08 eV below the conduction-band bottom its energy is below zero, so it would form until it had pushed the Fermi level back.", "The size correction reaches 2.0 eV, so the energy at a charge of −3 is less sure. The level (+2/+1) lies inside r²SCAN's own valence band, and would leave the gap if it moved with that edge to HSE06's. The depth of the level (−2/−3) is nearly all the valence-band top's move to HSE06's and the size correction, so it may in truth be shallow. Only the nearest neighbours are listed, so longer bonds may be left out."]}, "run_times": {"this_property": ["Our DFT code, r²SCAN single point (8 atoms, 50 k-points): 8 s on 4 vCPUs (AMD EPYC).", "Our DFT code, HSE06 single point with band energies (8 atoms, 50 k-points, bands at 2 k-points): 29 s on 16 vCPUs (AMD EPYC).", "Our DFT code, r²SCAN single point with band energies (8 atoms, 150 k-points, bands at 4 k-points): 11 s on 4 vCPUs (AMD EPYC).", "Our DFT code, r²SCAN DFPT Γ-point phonons, permittivity and Born charges with their ground state (8 atoms, 100 k-points, further k-points of its own for the field's response): 30 s on 16 vCPUs (AMD EPYC).", "pydefect, finite-size charge corrections, 45 runs: 2 to 4 s each on 4 vCPUs (AMD EPYC), summing to 2.0 min.", "Its runs, timed or not, include those on the perfect crystal, and any on an element, but not those behind its hull of competing phases."]}}